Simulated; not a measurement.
{"material": "amorphous SiO₂/largely crystalline HfO₂ with an oxide layer of 75% Th and 25% Sr", "family": "dipole layers between amorphous silica and largely crystalline hafnia", "design": {"dopant": "Sr", "codopant": "Th", "share": 75}, "added_cations_1e14_per_cm2": {"Sr": 1.81, "Th": 5.44}, "method": "Learned potentials made this structure. NEP89 quenched the two films, and PET-MAD relaxed them, and then, with every mass set to 25 u, melted the middle of the stack at 5000 K, held it at 3200 K for 4.5 ps, cooled it to 1400 K in 9 ps and then to 100 K, and relaxed it. r²SCAN at 500 eV (PAW, Γ point, dipole correction) then relaxed it for up to 12 steps, towards 0.12 eV/Å. Atoms tagged 0 stayed where the potentials put them, and those tagged 2 moved as one body. The undoped stacks' and crystalline oxides' values were calculated beforehand in the DFT code, with the same PAW files. A threshold shift is the vacuum step of a blank, which is the same stack with a layer of HfO₂, less this stack's.", "check_against_measurements": "This method missed its check: for six elements, differences between mean shifts were 0.32 V off, where 0.25 was allowed and predicting no change gives 0.44. That supports a large change's direction, and not its size. The other quantities are unchecked. Measured with Sr alone, in other stacks: the most negative of five caps of unknown dose (Kirsch et al., Applied Physics Letters, 2008), whose shifts were 0.25 to 0.6 V in size (Sivasubramani et al., VLSI Symposium 2007). No measured shift was compared for Th.", "limits": "There is no silicon channel, gate metal or fixed charge, and the layer was put at the interface by hand. The potentials have no explicit long-range electrostatics. PET-MAD's energies favour large dipoles more than r²SCAN's do, so it probably exaggerates differences between layers. The slab's free faces can set its gap. The melt's height is fixed by an assumed volume for each oxide, which the added thickness mostly repeats.", "note": "This is one small glass. Its step scatters from glass to glass by 0.6 to 1.2 V, depending on the layer, so only the mean of many is a prediction. A state's shares are as the DFT code divides it among the atoms, and another division would give other shares.", "zero_of_the_shifts": "The blank only adds HfO₂ to HfO₂, which should shift nothing, yet its vacuum step lies 0.26 ± 0.05 V from that of the stack with no layer, for an unknown cause. So the zero of these shifts is unsure by about that much, and those from the blank were mostly more negative than the measured ones.", "threshold_shift_of_all_cells_V": {"mean": -0.555, "standard_error": 0.072, "cells": 128, "mean_from_the_stack_with_no_layer": -0.291}, "r2SCAN": {"vacuum_step_hafnia_less_silica_eV": -1.333, "slab_gap_eV": 4.018, "highest_filled_state_shares": {"Si": 0.05, "O": 0.94, "Hf": 0.0, "Th": 0.0, "Sr": 0.02}, "lowest_empty_state_shares": {"Si": 0.03, "O": 0.47, "Hf": 0.43, "Th": 0.06, "Sr": 0.01}, "threshold_shift_V": -0.971, "largest_force_left_eV_per_angstrom": 0.119, "dopants": {"Sr": {"effective_coordination_number": 4.3, "oxygen_bond_angstrom": 2.482, "share_of_its_oxygens_on_Si": 0.78, "share_of_its_oxygens_on_Hf": 0.22}, "Th": {"effective_coordination_number": 6.26, "oxygen_bond_angstrom": 2.343, "share_of_its_oxygens_on_Si": 0.45, "share_of_its_oxygens_on_Hf": 0.55}}, "Si_O_Si_bridges": 40, "oxygens_on_one_Si": 16, "O_O_bonds": 0}, "structure_from_the_learned_potentials": {"cell_angstrom": [10.5, 10.5, 30.0], "elements": "Si O Si Si Si O O Si O O Si O O O O O Si O Si O O O O Si O Si Si O O O O Si O O O Si Si Si O O O Si Si Si Si O Si O O O O O O Si O O Si O O O O O O O O O Si O O Si O O Hf Hf O O O O Hf O Hf O O O O O O O Hf O O O O Hf Hf O O O Hf Hf O O Hf Hf O O O Hf O O O O O O O Hf Hf O Hf O O O O O O O O Hf O Hf O Hf Hf O O Hf O Hf O Hf O Hf Hf O O Th Th O Th Th O O O O O O Sr O O Sr O O Th Th O O", "tags": "0001010000011000011101010110001101000011101101101010110000110100111010112122212111221112112122221221222122112211222122111122111212112112212211111111111111111111111111", "positions_angstrom": [[4.517, 4.554, 6.287], [3.075, 4.313, 6.981], [4.161, 9.939, 6.304], [4.924, 8.446, 12.714], [8.043, 7.101, 6.37], [4.175, 0.825, 10.313], [4.951, 3.144, 5.631], [3.866, 0.668, 8.785], [1.1, 3.578, 8.647], [8.564, 9.489, 8.736], [5.426, 1.963, 6.648], [5.762, 1.781, 12.206], [5.652, 1.205, 15.25], [9.339, 2.092, 8.376], [1.422, 2.11, 6.54], [8.844, 5.83, 5.774], [1.598, 0.598, 7.121], [1.67, 8.064, 14.826], [4.558, 0.772, 11.855], [8.642, 10.41, 14.999], [9.036, 8.365, 6.432], [0.823, 2.682, 17.446], [6.899, 2.22, 7.213], [8.177, 6.239, 13.516], [2.257, 0.732, 8.599], [6.86, 6.796, 11.019], [8.786, 9.238, 10.304], [7.51, 6.721, 7.868], [4.508, 1.939, 8.002], [8.569, 0.456, 6.479], [5.673, 7.23, 12.013], [0.632, 5.108, 13.983], [5.689, 4.797, 7.394], [1.998, 5.835, 13.392], [2.621, 10.382, 6.085], [6.006, 6.187, 8.166], [9.541, 4.578, 6.489], [8.461, 1.982, 6.994], [0.208, 7.299, 16.996], [0.2, 1.326, 12.09], [7.804, 7.996, 10.557], [9.264, 9.726, 7.268], [2.406, 2.764, 16.953], [2.688, 7.161, 14.011], [1.624, 3.633, 7.094], [5.359, 9.792, 11.939], [10.217, 10.288, 11.979], [5.227, 0.574, 5.833], [6.087, 6.01, 9.802], [0.638, 4.596, 6.23], [3.341, 0.68, 12.872], [5.017, 7.252, 7.446], [10.402, 9.294, 10.657], [4.822, 8.289, 15.696], [9.304, 4.631, 8.123], [4.519, 5.859, 5.296], [5.155, 7.275, 5.819], [0.322, 10.137, 7.313], [7.79, 5.802, 11.915], [8.522, 10.307, 11.592], [6.736, 7.377, 5.435], [9.845, 6.108, 13.745], [4.384, 8.617, 5.398], [4.37, 9.854, 7.944], [0.921, 5.036, 15.565], [9.585, 3.552, 10.511], [10.132, 2.268, 13.341], [8.979, 3.137, 5.972], [8.068, 7.84, 13.719], [10.008, 3.449, 9.008], [3.095, 4.292, 17.263], [0.307, 3.742, 13.226], [3.693, 2.696, 23.183], [8.859, 6.25, 20.586], [8.936, 1.285, 22.698], [3.695, 1.323, 24.658], [1.946, 3.814, 22.881], [5.351, 0.007, 18.688], [0.194, 2.699, 23.179], [7.144, 10.376, 20.625], [5.477, 1.006, 20.632], [2.637, 2.236, 15.464], [5.441, 1.285, 22.697], [3.691, 6.583, 24.629], [9.128, 9.168, 17.187], [8.941, 7.49, 19.038], [0.144, 1.613, 14.729], [1.948, 9.07, 22.869], [5.418, 6.397, 20.53], [0.13, 2.101, 21.004], [7.193, 4.144, 24.702], [7.41, 0.556, 17.416], [3.69, 4.141, 24.704], [0.196, 7.954, 23.15], [5.441, 5.292, 24.267], [8.942, 3.811, 22.887], [1.996, 2.978, 19.634], [3.699, 9.38, 24.688], [8.946, 0.029, 24.275], [2.092, 1.234, 20.617], [5.441, 3.811, 22.892], [0.195, 4.144, 24.696], [7.196, 7.95, 23.154], [3.905, 3.659, 19.269], [0.192, 6.583, 24.621], [5.439, 6.538, 22.675], [3.851, 2.457, 21.068], [7.22, 3.754, 19.259], [5.45, 9.068, 22.872], [1.946, 6.543, 22.671], [2.042, 7.498, 18.694], [7.18, 7.626, 21.008], [7.19, 1.326, 24.659], [0.198, 9.381, 24.688], [0.195, 1.325, 24.649], [0.072, 3.64, 19.41], [3.697, 7.951, 23.151], [7.19, 6.584, 24.63], [5.723, 1.548, 17.202], [3.574, 7.669, 21.005], [8.916, 4.849, 19.0], [7.118, 5.137, 20.781], [8.937, 6.54, 22.672], [7.2, 9.38, 24.693], [8.931, 2.34, 19.001], [9.463, 10.209, 19.353], [6.775, 3.26, 17.205], [1.945, 5.292, 24.26], [3.537, 1.914, 17.828], [7.191, 2.697, 23.185], [0.146, 5.036, 20.966], [8.795, 1.072, 20.621], [8.943, 5.291, 24.262], [0.839, 10.138, 16.462], [5.512, 4.995, 18.863], [5.448, 0.029, 24.276], [1.949, 1.287, 22.696], [0.095, 8.614, 18.678], [8.946, 9.068, 22.87], [1.949, 0.029, 24.274], [0.272, 7.731, 20.807], [1.698, 6.046, 17.092], [1.824, 6.337, 20.557], [7.25, 2.454, 21.026], [8.503, 2.245, 13.268], [9.573, 1.012, 16.871], [7.007, 0.46, 13.753], [7.34, 5.312, 14.459], [7.262, 9.004, 18.648], [3.578, 9.146, 18.935], [3.743, 10.479, 20.776], [3.908, 6.892, 15.174], [3.562, 5.201, 20.508], [1.147, 5.254, 18.742], [5.56, 2.443, 19.218], [5.372, 8.862, 14.23], [7.497, 3.39, 11.359], [0.266, 9.594, 13.309], [3.37, 8.028, 12.808], [5.866, 5.294, 16.257], [3.787, 9.342, 16.34], [1.541, 10.217, 19.372], [9.821, 8.395, 15.147], [2.146, 0.21, 14.727], [6.066, 7.818, 16.554], [5.348, 7.73, 19.068]]}, "structure_after_r2SCAN": {"cell_angstrom": [10.5, 10.5, 30.0], "elements": "Si O Si Si Si O O Si O O Si O O O O O Si O Si O O O O Si O Si Si O O O O Si O O O Si Si Si O O O Si Si Si Si O Si O O O O O O Si O O Si O O O O O O O O O Si O O Si O O Hf Hf O O O O Hf O Hf O O O O O O O Hf O O O O Hf Hf O O O Hf Hf O O Hf Hf O O O Hf O O O O O O O Hf Hf O Hf O O O O O O O O Hf O Hf O Hf Hf O O Hf O Hf O Hf O Hf Hf O O Th Th O Th Th O O O O O O Sr O O Sr O O Th Th O O", "tags": "0001010000011000011101010110001101000011101101101010110000110100111010112122212111221112112122221221222122112211222122111122111212112112212211111111111111111111111111", "positions_angstrom": [[4.517, 4.554, 6.287], [3.075, 4.313, 6.981], [4.161, 9.939, 6.304], [4.911, 8.113, 12.753], [8.043, 7.101, 6.37], [4.26, 0.736, 10.301], [4.951, 3.144, 5.631], [3.866, 0.668, 8.785], [1.1, 3.578, 8.647], [8.564, 9.489, 8.736], [5.426, 1.963, 6.648], [5.92, 1.368, 12.221], [5.75, 0.74, 15.222], [9.339, 2.092, 8.376], [1.422, 2.11, 6.54], [8.844, 5.83, 5.774], [1.598, 0.598, 7.121], [1.866, 7.07, 15.28], [4.635, 0.48, 11.823], [8.775, 9.938, 14.982], [9.036, 8.365, 6.432], [0.879, 2.218, 17.322], [6.899, 2.22, 7.213], [8.422, 5.809, 13.342], [2.257, 0.732, 8.599], [6.857, 6.626, 10.992], [8.8, 9.011, 10.261], [7.51, 6.721, 7.868], [4.508, 1.939, 8.002], [8.569, 0.456, 6.479], [5.682, 6.893, 12.076], [0.803, 4.609, 13.879], [5.689, 4.797, 7.394], [2.263, 5.288, 13.433], [2.621, 10.382, 6.085], [6.006, 6.187, 8.166], [9.541, 4.578, 6.489], [8.461, 1.982, 6.994], [-0.063, 6.639, 17.031], [0.362, 0.809, 12.059], [7.656, 7.91, 10.48], [9.264, 9.726, 7.268], [2.454, 2.396, 16.824], [2.921, 6.569, 14.181], [1.624, 3.633, 7.094], [5.237, 9.414, 11.863], [10.38, 9.765, 11.981], [5.227, 0.574, 5.833], [6.03, 5.937, 9.77], [0.638, 4.596, 6.23], [3.393, 0.447, 12.809], [5.017, 7.252, 7.446], [10.418, 8.856, 10.585], [5.094, 7.834, 15.655], [9.304, 4.631, 8.123], [4.519, 5.859, 5.296], [5.155, 7.275, 5.819], [0.322, 10.137, 7.313], [7.943, 5.676, 11.728], [8.669, 9.917, 11.686], [6.736, 7.377, 5.435], [10.087, 5.674, 13.518], [4.384, 8.617, 5.398], [4.37, 9.854, 7.944], [0.87, 4.448, 15.478], [9.587, 3.492, 10.517], [10.309, 1.793, 13.282], [8.979, 3.137, 5.972], [8.215, 7.323, 13.841], [10.008, 3.449, 9.008], [3.049, 3.909, 17.226], [0.501, 3.247, 13.092], [3.662, 2.177, 23.149], [8.827, 5.735, 20.565], [8.906, 0.766, 22.664], [3.664, 0.805, 24.624], [1.915, 3.295, 22.847], [5.331, -0.466, 18.629], [0.164, 2.18, 23.145], [7.088, 9.929, 20.6], [5.427, 0.536, 20.582], [2.737, 1.939, 15.318], [5.411, 0.766, 22.663], [3.66, 6.064, 24.595], [9.312, 8.819, 17.259], [8.862, 6.985, 19.03], [0.309, 1.146, 14.67], [1.918, 8.552, 22.835], [5.399, 5.919, 20.463], [0.122, 1.621, 20.992], [7.163, 3.625, 24.668], [7.491, 0.097, 17.438], [3.659, 3.622, 24.67], [0.166, 7.435, 23.116], [5.411, 4.773, 24.233], [8.911, 3.292, 22.853], [1.998, 2.433, 19.545], [3.669, 8.861, 24.654], [8.916, -0.49, 24.241], [2.061, 0.737, 20.578], [5.411, 3.293, 22.858], [0.165, 3.625, 24.662], [7.166, 7.431, 23.12], [3.897, 3.195, 19.177], [0.162, 6.065, 24.587], [5.408, 6.02, 22.641], [3.825, 1.971, 21.018], [7.219, 3.265, 19.234], [5.42, 8.549, 22.838], [1.915, 6.024, 22.637], [1.973, 7.045, 18.6], [7.134, 7.134, 20.982], [7.16, 0.807, 24.625], [0.167, 8.862, 24.654], [0.165, 0.806, 24.615], [0.099, 3.178, 19.407], [3.667, 7.432, 23.117], [7.16, 6.065, 24.596], [5.796, 1.073, 17.166], [3.544, 7.174, 20.934], [8.914, 4.35, 18.982], [7.091, 4.645, 20.75], [8.907, 6.021, 22.638], [7.17, 8.862, 24.659], [8.989, 1.828, 18.96], [9.444, 9.583, 19.588], [6.855, 2.788, 17.159], [1.914, 4.773, 24.226], [3.592, 1.512, 17.665], [7.16, 2.179, 23.15], [0.131, 4.523, 20.967], [8.774, 0.601, 20.607], [8.912, 4.773, 24.228], [0.954, 9.648, 16.23], [5.53, 4.521, 18.806], [5.418, -0.489, 24.242], [1.919, 0.768, 22.662], [0.06, 8.079, 18.773], [8.915, 8.55, 22.836], [1.918, -0.489, 24.24], [0.25, 7.203, 20.796], [1.551, 5.583, 16.977], [1.823, 5.82, 20.504], [7.222, 1.983, 20.99], [8.683, 1.778, 13.267], [9.685, 0.576, 16.827], [7.15, 0.026, 13.712], [7.619, 4.646, 14.06], [7.274, 8.56, 18.666], [3.55, 8.649, 18.861], [3.703, 9.984, 20.703], [4.341, 6.395, 15.062], [3.56, 4.704, 20.455], [1.171, 4.778, 18.754], [5.55, 1.978, 19.161], [5.555, 8.531, 14.202], [7.599, 3.189, 11.63], [0.493, 9.022, 13.267], [3.358, 7.73, 13.082], [6.284, 4.848, 16.079], [3.986, 8.798, 16.309], [1.508, 9.763, 19.262], [9.978, 7.95, 15.204], [2.341, -0.112, 14.68], [6.378, 7.402, 16.481], [5.343, 7.266, 18.984]]}, "run_times": ["melt and quench of 2 cells with the learned potential PET-MAD, 64 runs (166 atoms): 2,112 to 5,669 s each on 4 vCPUs (AMD EPYC, Intel Xeon).", "r²SCAN relaxation, 128 runs (166 atoms): 172 to 1,540 s each on 16 vCPUs (AMD EPYC, Intel Xeon).", "HSE06 single point, 4 runs (166 atoms): 456 to 964 s each on 16 vCPUs (AMD EPYC, Intel Xeon)."]}